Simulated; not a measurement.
{"formula": "Cr2SiO4", "space_group": "Fddd", "property": "relaxed structure and ground state", "method": {"name": "PBE0", "program": "dft", "in_general": "The crystal is relaxed with density functional theory in a plane-wave PAW code, using PBE0, a hybrid functional with a quarter of exact exchange, with spin. DFT starts from a learned potential's guess (PET-MAD or PET-OMat) where that lies near the starting structure, and from the starting structure too where the guess goes far. A few collinear magnetic orders are tried wherever a moment survives, and the relaxation keeps the starting symmetry unless such an order lowers it. All this is at 0 K, for perfectly ordered crystals, without zero-point energy, spin–orbit coupling, a Hubbard U or long-range dispersion forces. Here r²SCAN relaxes each crystal first and searches its magnetic orders. PBE0 then relaxes it again on a coarser k-mesh, and its energy is corrected to the usual mesh by the change that r²SCAN shows between the two. In HSE06, where we tested it, that leaves an error of about 2 meV per atom in an insulator, and up to 20 in a metal. Where both functionals give a crystal no moments and a gap of over 0.15 eV, and r²SCAN shows that the coarser mesh displaces its structure, that is corrected in the same way."}, "values": {"volume_Å3_per_atom": 11.12, "density_g_per_cm3": 4.18, "formation_energy_eV_per_atom": -2.364, "band_gap_eV": 4.69, "least_direct_gap_eV": 4.74, "magnetic_order": "antiferromagnetic", "net_spin_moment_μB_per_formula_unit": 0.0, "largest_atomic_spin_moment_μB": 3.01}, "structure": {"origin_choice": 2, "cell": {"a": 5.666, "b": 9.862, "c": 11.149}, "sites": [["Cr", "16f", 0.125, 0.4836, 0.125], ["Si", "8a", 0.125, 0.125, 0.125], ["O", "32h", 0.0448, 0.273, 0.451]], "relaxed_in": "PBE0", "starting_structure": "a measured one from the Crystallography Open Database", "before_relaxation": {"space_group": "Fddd", "origin_choice": 2, "cell": {"a": 5.701, "b": 9.585, "c": 11.165}, "sites": [["Cr", "16f", 0.125, 0.4815, 0.125], ["Si", "8a", 0.125, 0.125, 0.125], ["O", "32h", 0.0434, 0.2696, 0.4516]]}}, "measured": ["Measured at an unlisted temperature: a = 5.701 Å, b = 9.585 Å and c = 11.165 Å (Miletich et al., Physics and Chemistry of Minerals, 1999; COD 9006641). The relaxed volume is 2.1% larger. In the measured cell, the relaxed fractional coordinates put every atom within 0.04 Å of its measured place."], "notes_on_the_results": {"notes": ["Relaxed Cr₂SiO₄: space group Fddd, 14 atoms in the primitive cell, 11.12 Å³ per atom, 4.18 g/cm³", "Neighbours: Cr has 6 O (2 at 1.99, 2 at 2.09 and 2 at 2.84 Å) and 1 Cr at 2.79 Å [2 more O at 3.16 Å]. Si has 4 O at 1.63 Å [SiO₄ tetrahedron, angles 104 to 117°]. O has 1 Si at 1.63 Å and 3 Cr (1 at 1.99, 1 at 2.09 and 1 at 2.84 Å). The shortest Cr–Si distance is 3.16 Å and Si–Si 3.98 Å.", "Formation energy: −2.364 eV per atom, from antiferromagnetic bcc Cr (space group Im-3m), Si (space group Fd-3m) and O₂ molecules.", "Magnetism: antiferromagnetic, with no net moment. Spins are opposed in all of the Cr–Cr pairs at 2.79 Å and in all at 3.14 Å. The spins form alternating (011) layers, 1.6 to 2.1 Å apart. The moments within atomic spheres, whose radii are about 0.4 of each atom's shortest bond and so grow with it, are Cr ±3.01 μB. r²SCAN searched the magnetic orders from 19 collinear starts, and its best with opposed spins was then relaxed in PBE0, as were parallel spins. In PBE0 it lies 136 meV per Cr below them. In r²SCAN itself, the best order with opposed spins lies 220 meV per Cr below parallel spins.", "r²SCAN had relaxed the crystal to 10.89 Å³ per atom.", "Band gap (PBE0): 4.69 eV, indirect, from a point near k = (0.2, 1, 1) to Γ. The least direct gap is 4.74 eV, at Γ. On this structure r²SCAN's gap is 2.25 eV, and direct. Here k is in the reciprocal axes of the conventional cell."]}, "run_times": {"this_calculation": ["r²SCAN single point, 26 runs (spin-polarised): from 6 s (14 atoms, 45 k-points, light settings) to 41 s (28 atoms, 64 k-points, light settings) on 4 vCPUs, summing to 6.6 min.", "r²SCAN single point, 5 runs (spin-polarised): from 7 s (28 atoms, 24 k-points, light settings) to 15 s (28 atoms, 144 k-points) on 16 vCPUs, summing to 54 s.", "r²SCAN relaxation, 5 runs (spin-polarised): from 12 s (14 atoms, 4×4×4 k-mesh, 7 steps) to 42 s (28 atoms, 32 k-points, 5 steps) on 4 vCPUs, summing to 2.2 min.", "r²SCAN relaxation (28 atoms, 32 k-points, spin-polarised, 8 steps): 4 s on one H100 GPU.", "r²SCAN relaxation (28 atoms, 32 k-points, spin-polarised, 13 steps): 12 min on 4 vCPUs (Intel Xeon Platinum 8488C).", "PBE0 single point, 2 runs (14 atoms, 45 k-points, spin-polarised): 22 to 28 s each on 16 vCPUs (AMD EPYC).", "PBEsol+U single point, 4 runs (14 atoms, 3×3×3 k-mesh, spin-polarised): 4 to 8 s each on 4 vCPUs, summing to 22 s.", "PBEsol+U search for the lowest filling of the orbitals, 2 runs (14 atoms, 3×3×3 k-mesh, spin-polarised, light settings): 12 to 17 s each on 4 vCPUs.", "PBE0 single point, 2 runs (14 atoms, 45 k-points, spin-polarised): 65 to 67 s each on 16 vCPUs.", "PBE0 relaxation, 2 runs (14 atoms, 45 k-points, spin-polarised, 6 steps): 67 to 92 s each on 16 vCPUs.", "r²SCAN single point with band energies, 2 runs (14 atoms, 240 k-points, spin-polarised): 10 s (bands at 71 k-points) and 15 s (bands at 4 k-points) on 16 vCPUs.", "PBE0 single point with band energies (14 atoms, 45 k-points, bands at 2 k-points, spin-polarised): 47 s on 16 vCPUs (Intel Xeon).", "Together these used 3.5 vCPU-hours and 4 s of an H100."]}}